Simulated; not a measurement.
{"formula": "LiTl3Mn2Cl8", "space_group": "P-3m1", "property": "refractive index and optical absorption", "method": {"name": "r²SCAN+U+rVV10 by independent particles, moved to HSE06's gap, without excitons, local fields, phonons or spin–orbit coupling", "program": "dft", "known_error": "We have no test on magnets, and in our tests on 54 other crystals with direct gaps over 1.2 eV, it missed the refractive index measured below the gap by 3% on average."}, "notes": ["In a magnet one shift for all transitions is crude, and those within an ion's own shell, which colour many such crystals, are missing. If p, d or f levels of Tl form a band edge, spin–orbit coupling mixes them, which can brighten a weak or forbidden transition, though not one that parity forbids.", "Spin–orbit coupling, which is left out, narrows the band gap by an estimated 0.43 eV, and may move the onsets by as much.", "The onsets share the error of HSE06's gap. In our tests on 44 magnetic insulators of 3d metals, HSE06 missed the measured gap, mostly an edge of absorption, by 0.7 eV on average, and was usually too wide.", "The remaining notes are on the crystal's structure and ground state.", "In our tests on five chlorides and bromides, the gap in r²SCAN with a U was up to 1.5 eV too narrow.", "With spin–orbit coupling a gap in r²SCAN+U+rVV10 is usually too narrow, so it needn't be nearer the real one than the gap without.", "r²SCAN+U+rVV10 can choose the wrong magnetic order, or give one to a crystal that really has none."], "caution": "Some of these results are doubtful; see the notes after them.", "structure": {"cell": {"a": 7.008, "c": 8.929}, "sites": [["Li", "1a", 0, 0, 0], ["Tl", "1b", 0, 0, 0.5], ["Tl", "2d", "1/3", "2/3", 0.11], ["Mn", "2d", "1/3", "2/3", 0.7002], ["Cl", "2d", "1/3", "2/3", 0.4422], ["Cl", "6i", 0.1594, 0.8406, 0.8178]], "relaxed_in": "r²SCAN+U+rVV10 (U = 1.7 eV on Mn)", "starting_structure": "a calculated one from the Alexandria database"}, "values": {"refractive_index_at_long_wavelengths": 1.88, "electronic_permittivity": 3.52, "refractive_index_at_589_nm": 1.92, "refractive_index_at_589_nm_by_polarisation": {"across c": 1.89, "along c": 1.98}, "birefringence_at_long_wavelengths": 0.085, "birefringence_at_589_nm": 0.094, "abbe_number": 28, "onset_of_direct_absorption_at_1_per_μm_eV": 4.91, "onset_above_band_gap_eV": 0.08, "onset_of_direct_absorption_at_10_per_μm_eV": 5.35, "direct_absorption_at_589_nm_per_μm": 0, "efficiency_of_an_ideal_solar_cell_0.5_μm_thick_by_direct_absorption_percent": 0.0}, "ground_state": {"method": "r²SCAN+U+rVV10", "program": "dft", "energy_above_hull_meV_per_atom": 79, "magnetic_order": "antiferromagnetic"}, "notes_on_the_results": {"notes": ["Every transition is moved up by 0.73 eV, which makes the least direct gap 4.86 eV, as in HSE06. The band gap in HSE06 is 4.84 eV, and without phonons nothing is absorbed between the two.", "The transition across r²SCAN+U+rVV10's least direct gap is weak: its Kane energy 2|p|²/m is 0.10 eV, as a mean over polarisations (0.14 across c and 0.00 along c). The first transition at that point whose mean Kane energy is 1 eV or more lies 0.84 eV higher.", "The polarisations' onsets lie close together: their spread, from where one reaches 1 per μm to where all do, is 0.07 eV.", "Up to 12 eV, the mean ε₂, smoothed by 0.1 eV, has a peak of 6.0 at 6.8 eV.", "The order of its spins splits polarisations that the given structure makes alike, so the spread of the onsets is unsure, and the birefringence may owe something to that order."]}, "run_times": {"this_property": ["HSE06 single point with band energies (28 atoms, 8 k-points, bands at 8 k-points, spin-polarised): 2.4 min on 32 vCPUs (Intel Xeon).", "r²SCAN+U+rVV10 single point with independent-particle optics (28 atoms, 72 k-points, 284 bands, k·p interpolation between the k-points, spin-polarised): 1.8 min on 16 vCPUs (AMD EPYC).", "r²SCAN+U+rVV10 single point with independent-particle optics (28 atoms, 72 k-points, 1 k-point for the optics, 87 empty bands, spin-polarised): 39 s on 16 vCPUs (AMD EPYC).", "Together these used 1.9 vCPU-hours."]}}